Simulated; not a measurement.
{"formula": "DyCoO3", "space_group": "Pnma", "property": "band gap", "method": {"name": "HSE06, without phonons or spin–orbit coupling", "program": "our DFT code", "known_error": "In our tests on eight compounds of Cr, Fe, Co or Ni without moments, HSE06's gap was always wider than the measured one, by 0.5 to 2.3 eV, about as much as it lay above plain r²SCAN's."}, "notes": ["If this gap lies between the filled and the empty d levels of Co, HSE06 may overstate it, since in pyrite it sets such levels over 1 eV farther apart than GW does (Zhang and Jiang, 2021, Front. Chem. 9, 747972).", "HSE06's band edges were sought on its k-mesh, at points where the ground state's bands lie at or near their edges, and where its own levels pointed to a narrower gap. So a place that symmetry doesn't fix is usually taken from those bands, and is only rough.", "Real 4f levels can lie within the gap, and absorb light below it.", "Coordinates of k are in the reciprocal axes of the conventional cell.", "The remaining notes are on the crystal's structure and ground state.", "Dy is calculated as trivalent, with its 4f electrons held in the core, so their moment and levels are left out. Its PAW file is pslibrary's, regenerated with an added f projector that was set by agreement with VASP."], "caution": "The crystal's structure or ground state is in some doubt; see the notes after the results.", "structure": {"cell": {"a": 5.402, "b": 7.362, "c": 5.132}, "sites": [["Dy", "4c", 0.0687, 0.25, 0.4818], ["Co", "4a", 0, 0, 0], ["O", "4c", 0.4749, 0.25, 0.5963], ["O", "8d", 0.2004, 0.5489, 0.6955]], "relaxed_in": "r²SCAN+U (U = 2.3 eV on Co)", "starting_structure": "a measured one from the Crystallography Open Database"}, "values": {"band_gap_eV": 3.15, "gap_type": "indirect, but nearly direct", "valence_top_at": "near k = (0, 0.25, 0.2)", "conduction_bottom_at": "Γ", "least_direct_gap_eV": 3.17, "least_direct_gap_at": "near k = (0, 0.18, 0)"}, "ground_state": {"method": "r²SCAN+U", "program": "our DFT code", "energy_above_hull_meV_per_atom": 0, "band_gap_eV": 1.91, "magnetic_order_without_4f_moments": "none"}, "notes_on_the_results": {"notes": ["The remaining notes are on the crystal's structure and ground state.", "Learned potentials relaxed some other structures of this formula and put them higher, and DFT didn't calculate them, so one may still be lower."]}, "run_times": {"this_property": ["Our DFT code, HSE06 single point with band energies (20 atoms, 54 k-points, bands at 11 k-points): 4.6 min on 16 vCPUs (AMD EPYC)."]}}